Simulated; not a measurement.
{"formula": "C2H6MnO6P2", "space_group": "P-1", "property": "lattice thermal conductivity", "of": {"temperature_K": 300}, "method": {"name": "the phonons' Boltzmann equation with three-phonon, four-phonon and isotope scattering but none by spins, and wave-like tunnelling between branches, on forces from r²SCAN+rVV10", "program": "The DFT code, phono3py 4.13 and FourPhonon 1.3, with our own scripts for the force constants", "known_error": "In our test of r²SCAN near 300 K on 7 crystals with such strongly damped phonons, it was typically a factor of 1.4 from the measured value, and mostly too low. None of those was a metal or a magnet, or held hydrogen."}, "notes": ["The conductivity is a mean over directions, for the perfect lattice as it is at 0 K, whether or not that survives to this temperature.", "The force constants were fitted to the forces in 142 randomly displaced supercells, with Born charges found by perturbation theory with PBEsol+U, on the crystal as relaxed in that, with a U of 3.9 eV on Mn.", "The forces are those of the ferromagnetic state that was calculated, at 0 K. Heat that the spins carry is left out, and so is their scattering of phonons. That scattering would lower the lattice's part, above all where the spins are disordered. In our test at 300 K, MnF₂, MnO and MnTe, and NiO and Fe₂O₃ with a U, came out at 0.7 to 1.4 times their measured conductivities, but Cr₂O₃ at 3.4 times.", "The strongest bonds set the cubic forces' share, which says little of a loosely held atom.", "The carriers' medians are weighted by the heat that each mode carries, and that of the free path needn't be the product of the other two. These medians follow whichever modes still carry the heat, so more scattering can raise them.", "Branches are counted from the lowest at each wavevector.", "The phonons' mesh has 175 wavevectors, and a listed mode's share of the heat is that of all its equivalent wavevectors together. The modes nearest Γ also stand for the longer waves that the mesh misses, so their shares, and those of the lowest frequencies, depend on the mesh. The four-phonon rates are sampled at random, so the lifetime and share of a mode that is scattered mostly that way can be far off.", "Tunnelling between branches is in the conductivity, and is left out of the shares of the heat and of the medians.", "Hydrogen's zero-point motion is large, and its effect on the force constants is left out. In our test, r²SCAN gave LiH 1.5 times its measured conductivity, and NaH 3 times a pressed pellet's.", "An element's sites are numbered in the order in which the structure lists them.", "The heat capacity and the diffusivity too are the vibrations' alone.", "Wavevectors q are in the reciprocal axes of the conventional cell.", "The remaining notes are on the crystal's structure and ground state.", "Without a U, the gap in r²SCAN+rVV10 of a compound with moments on an open d shell can be several times too narrow.", "r²SCAN+rVV10 can choose the wrong magnetic order, or give one to a crystal that really has none."], "caution": "Some of these results are doubtful; see the notes after them.", "values": {"conductivity_W_per_m_K": 2.1, "conductivity_by_axis_W_per_m_K": {"a": 2.1, "b": 2.3, "c": 1.8}, "principal_conductivities_W_per_m_K": [1.7, 2.1, 2.6], "isotopically_pure_conductivity_W_per_m_K": 2.1, "conductivity_in_100_nm_grains_W_per_m_K": 1.8, "conductivity_by_axis_within_one_100_nm_grain_W_per_m_K": {"a": 1.7, "b": 2.0, "c": 1.5}, "frequency_below_which_heat_is_carried_in_100_nm_grains_cm-1": {"50%": 57, "90%": 156}, "percent_of_heat_by_the_lowest_three_branches_in_100_nm_grains": 71, "lattice_thermal_diffusivity_mm2_per_s": 1.0, "isochoric_heat_capacity_MJ_per_m3_K": 2.08, "heat_carriers": {"median_free_path_nm": 21, "median_speed_km_per_s": 2.9, "median_lifetime_ps": 5.3, "percent_of_heat_capacity_that_carries_half_the_heat": 0.59}, "frequency_below_which_heat_is_carried_cm-1": {"50%": 54, "90%": 133}, "percent_of_heat_by_frequency_cm-1": {"0 to 40": 33, "40 to 60": 32, "60 to 80": 9, "80 to 100": 9, "100 to 120": 5, "120 to 140": 3, "140 to 160": 2, "160 to 180": 2, "180 to 200": 1, "over 200": 5}, "percent_of_heat_by_branch": {"1": 28, "2": 31, "3": 16, "4": 4, "5": 3, "6": 2, "7 to 102": 15}, "modes_that_carry_the_most_heat": [{"branch": 1, "at": "q = (1/7, 0, 0)", "equivalent_wavevectors": 2, "frequency_cm-1": 26, "speed_km_per_s": 3.1, "lifetime_ps": 27, "percent_of_heat": 4.6}, {"branch": 2, "at": "q = (0, 1/5, 0)", "equivalent_wavevectors": 2, "frequency_cm-1": 32, "speed_km_per_s": 3.9, "lifetime_ps": 12, "percent_of_heat": 3.3}, {"branch": 1, "at": "q = (0, 1/5, 0)", "equivalent_wavevectors": 2, "frequency_cm-1": 25, "speed_km_per_s": 3.2, "lifetime_ps": 17, "percent_of_heat": 3.0}, {"branch": 3, "at": "q = (0, 1/5, 0)", "equivalent_wavevectors": 2, "frequency_cm-1": 55, "speed_km_per_s": 5.6, "lifetime_ps": 5.5, "percent_of_heat": 3.0}, {"branch": 1, "at": "q = (1/7, 0, 1/5)", "equivalent_wavevectors": 2, "frequency_cm-1": 30, "speed_km_per_s": 2.8, "lifetime_ps": 21, "percent_of_heat": 2.8}, {"branch": 2, "at": "q = (1/7, 0, 1/5)", "equivalent_wavevectors": 2, "frequency_cm-1": 38, "speed_km_per_s": 3.3, "lifetime_ps": 14, "percent_of_heat": 2.5}, {"branch": 3, "at": "q = (1/7, 0, 0)", "equivalent_wavevectors": 2, "frequency_cm-1": 55, "speed_km_per_s": 5.7, "lifetime_ps": 4.6, "percent_of_heat": 2.5}, {"branch": 2, "at": "q = (1/7, 0, 0)", "equivalent_wavevectors": 2, "frequency_cm-1": 36, "speed_km_per_s": 4.1, "lifetime_ps": 8.5, "percent_of_heat": 2.5}], "heat_capacity_weighted_anharmonic_linewidth_percent_of_frequency": 4.8, "that_linewidth_without_four_phonon_scattering_percent": 2.2, "cubic_forces_at_classical_thermal_displacements_percent_of_harmonic": 15, "four_phonon_percent_of_heat_carrying_phonons_scattering": 26, "tunnelling_percent_of_conductivity": 26}, "structure": {"cell": {"a": 5.456, "b": 7.652, "c": 8.038, "alpha": 83.28, "beta": 75.62, "gamma": 80.56}, "sites": [["Mn", "2i", 0.2024, 0.2969, 0.4927], ["H", "2i", 0.0278, 0.8511, 0.7262], ["H", "2i", 0.1822, 0.3319, 0.9415], ["H", "2i", 0.2572, 0.4998, 0.0473], ["H", "2i", 0.2164, 0.9824, 0.0215], ["H", "2i", 0.2905, 0.6396, 0.3231], ["H", "2i", 0.4647, 0.8053, -0.0035], ["C", "2i", 0.1426, 0.4737, 0.9612], ["C", "2i", 0.4061, 0.9367, 0.0457], ["P", "2i", 0.2437, 0.588, 0.7525], ["P", "2i", 0.3664, 0.9111, 0.2758], ["O", "2i", 0.0916, 0.537, 0.6347], ["O", "2i", 0.1756, 0.7924, 0.7757], ["O", "2i", 0.1836, 0.7603, 0.333], ["O", "2i", 0.2145, 0.0809, 0.3486], ["O", "2i", 0.3854, 0.1563, 0.6745], ["O", "2i", 0.4667, 0.4503, 0.3085]], "relaxed_in": "r²SCAN+rVV10", "starting_structure": "a measured one from the Crystallography Open Database"}, "ground_state": {"method": "r²SCAN+rVV10", "program": "dft", "energy_above_hull_meV_per_atom": 34, "magnetic_order": "ferromagnetic", "kind_of_order_is_decided_in_this_method": false}, "notes_on_the_results": {"notes": ["The direction of the lowest principal value lies 24° from c.", "The conductivity would be 31% higher without four-phonon scattering, and unchanged in the relaxation-time approximation.", "Our own correction for the longest sound waves, which phono3py's mesh samples poorly, gives 15% of the conductivity.", "The grains' walls are taken to scatter every phonon. The conductivity in grains includes 0.57 W/(m K) of tunnelling, which was calculated again with the walls' scattering added to the modes' widths. The values by axis within one grain include tunnelling.", "Tunnelling isn't calculated again for the mean values without four-phonon scattering and with one isotope of each element, but is held at 0.56 W/(m K).", "By the fitted force constants, the lowest optical mode at Γ is 78 cm⁻¹, with 69% of its kinetic energy on O (20% on O5 and 18% on O3) and 20% on P (12% on P2); and the lowest mode of the waves that double the cell, at q = (0, 0, 1/2), is 38 cm⁻¹, with 47% of its kinetic energy on O, 26% on Mn and 24% on P (13% on P2 and 11% on P1). Under 40 cm⁻¹ the fit can be off by tens of cm⁻¹, and can hide a weak instability. A mode can be low because its atoms are heavy, so these shares needn't show which atom is held most loosely.", "At 300 K its phonons are strongly damped. Heat then also shifts their frequencies, which is left out, and can change the value by a third or more.", "The widths and the four-phonon share may be too high, and the conductivity too low, since the crystal has stiff bonds, with phonons up to 3099 cm⁻¹, and where such bonds swing, as in a molecular ion, this method can overstate four-phonon scattering.", "A separate calculation of its harmonic spectrum, by frozen waves, found no imaginary mode at its own wavevectors.", "The remaining notes are on the crystal's structure and ground state.", "The magnetic order is undecided, since the lowest states are too close to rank with confidence.", "The gap depends on the order: in r²SCAN+rVV10 and on the same k-points, another state, with opposed spins and no net moment, has a gap that is 0.14 eV wider."]}, "run_times": {"this_property": ["Drawing of randomly displaced supercells: 8 s on 4 vCPUs (Intel Xeon).", "r²SCAN+rVV10 single point, 146 runs (spin-polarised): from 8 s (170 atoms, 1 k-point) to 69 s (170 atoms, 2×2×2 k-mesh) on 16 vCPUs, summing to 54 min.", "PBEsol+U single point, 2 runs (34 atoms, spin-polarised): 9 s (40 k-points) and 22 s (144 k-points) on 16 vCPUs (AMD EPYC).", "PBEsol+U relaxation (34 atoms, 40 k-points, spin-polarised, 8 steps): 23 s on 16 vCPUs (AMD EPYC).", "PBEsol+U single point with band energies, 3 runs (34 atoms, 144 k-points, spin-polarised): from 23 s (bands at 15 k-points) to 33 s (bands at 132 k-points) on 16 vCPUs (AMD EPYC), summing to 85 s.", "PBEsol+U DFPT permittivity and Born charges with their ground state (34 atoms, 40 k-points, further k-points of its own for the field's response, spin-polarised): 67 s on 16 vCPUs (AMD EPYC).", "phono3py and FourPhonon, phonon Boltzmann transport with three-phonon scattering and randomly sampled four-phonon processes, after a fit of force constants to given forces (34 atoms, 175 three-phonon q-points): 38 min on 32 vCPUs (AMD EPYC).", "Together these used 35 vCPU-hours."]}}